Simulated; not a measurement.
{"formula": "LaNi4As3", "space_group": "P4/mmm", "property": "Bader charges", "method": {"name": "r²SCAN, with Bader's analysis of the density", "program": "our DFT code", "known_error": "In our tests on over 100 crystals, our DFT code's and VASP's mean charges of an element differed by 0.01 e in the median, and by about 0.3 e at most, in perchlorates, where our DFT code's match a calculation with all the electrons."}, "notes": ["Sites are numbered by element in the order of the structure's list, and are given only where an element's atoms differ by 0.05 e or more.", "A Bader charge is not an oxidation state: in a salt it's usually smaller, and in an alloy it also counts how the atoms share the space.", "Our own script averages the atoms' charges, and gives any maximum of the density on a bond between two like atoms of a non-metal or metalloid to those atoms.", "Electrons between the atoms, as in an electride, count as an atom's unless the density has a maximum there."], "values": {"mean_charges_e": {"La": 1.55, "Ni": 0.07, "As": -0.61}, "charges_of_unlike_sites_e": {"As1": -0.31, "As2": -0.75}, "mean_basin_volumes_Å3": {"La": 21.2, "Ni": 12.5, "As": 18.8}}, "structure": {"cell": {"a": 3.991, "c": 8.007}, "sites": [["La", "1a", 0, 0, 0], ["Ni", "4i", 0, 0.5, 0.3388], ["As", "1b", 0, 0, 0.5], ["As", "2h", 0.5, 0.5, 0.1866]], "relaxed_in": "r²SCAN", "starting_structure": "a calculated one from the Alexandria database"}, "ground_state": {"method": "r²SCAN", "program": "our DFT code", "energy_above_hull_meV_per_atom": 81, "magnetic_order": "none"}, "run_times": {"this_property": ["Our DFT code, r²SCAN single point with Bader charges (8 atoms, 648 k-points): 37 s on 4 vCPUs (Intel Xeon)."]}}